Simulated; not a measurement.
{"formula": "Y2ZnS4", "space_group": "Pnma", "property": "band gap", "method": {"name": "HSE06, without phonons or spin–orbit coupling, but for the values that name the coupling", "program": "dft", "known_error": "In our tests on 150 semiconductors to which it gave 1 to 4 eV, HSE06 missed the measured gap by 0.3 eV on average, and was up to about 1 eV too narrow in ionic ones."}, "caution": "The crystal's structure or ground state is in some doubt; see the notes after the results.", "structure": {"cell": {"a": 13.518, "b": 7.892, "c": 6.306}, "sites": [["Y", "4a", 0, 0, 0], ["Y", "4c", 0.2336, 0.25, 0.4947], ["Zn", "4c", 0.4081, 0.25, 0.912], ["S", "4c", 0.0687, 0.25, 0.7414], ["S", "4c", 0.4096, 0.25, 0.2738], ["S", "8d", 0.1679, 0.5158, 0.2463]], "relaxed_in": "r²SCAN", "starting_structure": "a calculated one from the Materials Project"}, "values": {"band_gap_eV": 3.38, "gap_type": "direct", "valence_top_at": "Γ", "conduction_bottom_at": "Γ", "least_direct_gap_eV": 3.38, "band_gap_with_spin_orbit_eV": 3.36}, "ground_state": {"method": "r²SCAN", "program": "dft", "energy_above_hull_meV_per_atom": 17, "band_gap_eV": 2.77, "magnetic_order": "none"}, "notes_on_the_results": {"notes": ["The gap with spin–orbit coupling is HSE06's, less the 0.02 eV that the coupling takes from the gap in r²SCAN on this structure.", "The remaining notes are on the crystal's structure and ground state.", "Learned potentials relaxed some other structures of this formula and put them higher, and DFT didn't calculate them, so one may still be lower."]}, "run_times": {"this_property": ["HSE06 single point (28 atoms, 18 k-points): 22 s on 32 vCPUs (AMD EPYC).", "r²SCAN+SOC single point with band energies (28 atoms, 18 k-points, with a search for the band edges over many further k-points): 30 s on 16 vCPUs (AMD EPYC).", "Together these used 20 vCPU-minutes.", "Of these, the runs added for a study of the band edges with spin–orbit coupling (methods run: r²SCAN+SOC) used 8.0 vCPU-minutes.", "A calculation may also rest on runs that weren't added for it."]}}